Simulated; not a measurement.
{"material": "amorphous SiO₂/largely crystalline HfO₂ with an oxide layer of Mo", "family": "dipole layers between amorphous silica and largely crystalline hafnia", "design": {"dopant": "Mo", "codopant": null, "share": 50}, "added_cations_1e14_per_cm2": {"Mo": 7.26}, "method": "Learned potentials made this structure. NEP89 quenched the two films, and PET-MAD relaxed them, and then, with every mass set to 25 u, melted the middle of the stack at 5000 K, held it at 3200 K for 4.5 ps, cooled it to 1400 K in 9 ps and then to 100 K, and relaxed it. r²SCAN at 500 eV (PAW, Γ point, dipole correction) then relaxed it for up to 12 steps, towards 0.12 eV/Å. Atoms tagged 0 stayed where the potentials put them, and those tagged 2 moved as one body. The undoped stacks' and crystalline oxides' values were calculated beforehand in the DFT code, with the same PAW files. A threshold shift is the vacuum step of a blank, which is the same stack with a layer of HfO₂, less this stack's.", "check_against_measurements": "This method missed its check: for six elements, differences between mean shifts were 0.32 V off, where 0.25 was allowed and predicting no change gives 0.44. That supports a large change's direction, and not its size. The other quantities are unchecked. No measured shift was compared for Mo.", "limits": "There is no silicon channel, gate metal or fixed charge, and the layer was put at the interface by hand. The potentials have no explicit long-range electrostatics. PET-MAD's energies favour large dipoles more than r²SCAN's do, so it probably exaggerates differences between layers. The slab's free faces can set its gap. The melt's height is fixed by an assumed volume for each oxide, which the added thickness mostly repeats.", "note": "This is one small glass. Its step scatters from glass to glass by 0.6 to 1.2 V, depending on the layer, so only the mean of many is a prediction. A state's shares are as the DFT code divides it among the atoms, and another division would give other shares.", "zero_of_the_shifts": "The blank only adds HfO₂ to HfO₂, which should shift nothing, yet its vacuum step lies 0.26 ± 0.05 V from that of the stack with no layer, for an unknown cause. So the zero of these shifts is unsure by about that much, and those from the blank were mostly more negative than the measured ones. This layer's mean shift is negative from the blank and positive from the stack with no layer, so the calculation doesn't show which way it moves a threshold.", "threshold_shift_of_all_cells_V": {"mean": -0.252, "standard_error": 0.083, "cells": 124, "mean_from_the_stack_with_no_layer": 0.008}, "r2SCAN": {"vacuum_step_hafnia_less_silica_eV": -0.077, "slab_gap_eV": 1.783, "highest_filled_state_shares": {"O": 0.94, "Si": 0.0, "Hf": 0.05, "Mo": 0.0}, "lowest_empty_state_shares": {"O": 0.4, "Si": 0.02, "Hf": 0.0, "Mo": 0.58}, "threshold_shift_V": -1.292, "largest_force_left_eV_per_angstrom": 0.111, "dopants": {"Mo": {"effective_coordination_number": 3.88, "oxygen_bond_angstrom": 1.795, "share_of_its_oxygens_on_Si": 0.26, "share_of_its_oxygens_on_Hf": 0.4}}, "Si_O_Si_bridges": 42, "oxygens_on_one_Si": 12, "O_O_bonds": 0}, "structure_from_the_learned_potentials": {"cell_angstrom": [10.5, 10.5, 31.0], "elements": "O O Si O O O O Si Si O O Si O O O Si O O Si Si Si O O Si O O O Si O O Si Si O O O O O Si Si O O O Si Si O O Si O O Si O O O O O O O O O Si O Si Si O O O O Si Si O O Si Hf O O O Hf Hf O O O Hf O Hf O Hf Hf O O Hf Hf O O O O Hf O O O O Hf Hf O Hf Hf O O O O O O O O O Hf Hf Hf Hf O O O O O Hf O O Hf O O O O Hf O O O Hf Hf O O O Hf O O O Mo Mo Mo O O O O O Mo Mo O O O O O O Mo O O O O O O O Mo O Mo O O O O O", "tags": "10001011101011000110110111110011001110110101000100010101111001010000100011221212111121222222212221121212211211221112122212211111111212221122122111111111111111111111111111111111", "positions_angstrom": [[8.234, 3.92, 10.454], [0.514, 7.755, 8.129], [7.578, 5.099, 6.168], [5.448, 2.96, 7.522], [0.948, 9.034, 13.478], [6.96, 9.418, 5.951], [5.806, 7.572, 12.478], [9.049, 5.295, 10.863], [3.343, 0.159, 9.61], [1.35, 4.02, 5.583], [9.77, 7.167, 13.925], [0.034, 3.964, 6.568], [2.391, 0.664, 10.845], [1.312, 7.442, 15.506], [3.249, 5.728, 5.814], [6.077, 6.374, 8.421], [7.47, 6.648, 5.594], [9.582, 6.17, 9.606], [7.844, 2.548, 11.217], [3.808, 7.034, 6.578], [6.361, 0.27, 9.874], [7.71, 9.953, 10.365], [5.039, 7.69, 5.749], [6.095, 8.815, 13.509], [10.439, 4.894, 11.656], [10.372, 9.788, 10.837], [5.793, 10.271, 12.667], [4.208, 4.029, 11.448], [6.71, 7.757, 7.855], [0.316, 5.029, 7.759], [9.168, 0.193, 10.228], [0.859, 7.465, 13.977], [4.504, 6.445, 7.952], [2.979, 3.756, 7.655], [6.727, 0.308, 16.736], [2.257, 8.656, 11.311], [5.36, 5.018, 12.024], [4.164, 3.02, 8.479], [6.313, 6.29, 11.607], [8.035, 7.062, 15.901], [4.05, 3.232, 5.331], [1.63, 6.087, 10.0], [5.555, 2.891, 5.916], [8.723, 8.028, 14.792], [9.461, 0.794, 8.762], [3.743, 1.508, 8.887], [9.966, 0.881, 7.232], [7.685, 8.751, 13.797], [0.534, 10.145, 6.92], [2.902, 4.169, 6.064], [2.411, 9.718, 8.659], [6.092, 6.435, 10.014], [6.595, 4.036, 5.403], [6.552, 1.775, 10.558], [0.008, 2.388, 6.956], [4.825, 8.823, 18.022], [1.376, 2.112, 18.509], [2.691, 4.502, 11.751], [1.576, 6.549, 12.842], [0.559, 6.25, 8.77], [9.084, 4.483, 6.002], [2.04, 8.224, 16.764], [1.488, 8.949, 7.573], [4.439, 3.825, 9.861], [8.576, 0.774, 6.422], [6.12, 1.372, 5.74], [6.996, 5.216, 7.703], [7.029, 0.372, 6.677], [1.448, 5.533, 11.565], [2.605, 8.134, 6.688], [6.599, 0.377, 8.301], [6.583, 7.89, 6.23], [1.581, 8.846, 20.122], [2.913, 8.957, 21.896], [6.451, 5.458, 25.661], [1.532, 0.21, 23.855], [4.154, 3.594, 21.528], [2.643, 8.957, 24.137], [8.12, 5.545, 21.903], [9.309, 3.708, 23.657], [7.828, 2.695, 12.838], [1.485, 5.428, 20.458], [2.991, 6.941, 17.258], [9.436, 3.823, 21.44], [4.008, 1.96, 25.625], [4.654, 10.121, 16.536], [0.056, 0.207, 25.242], [4.062, 0.211, 23.661], [9.257, 1.96, 25.616], [2.646, 1.96, 24.146], [7.893, 5.457, 24.133], [9.256, 5.463, 25.612], [6.452, 8.953, 25.662], [3.386, 4.01, 17.165], [1.2, 1.958, 25.669], [5.307, 0.204, 25.246], [4.059, 3.707, 23.662], [2.994, 7.129, 19.986], [8.223, 7.221, 19.9], [6.778, 3.705, 23.854], [4.292, 7.167, 21.516], [5.306, 7.205, 25.239], [2.856, 9.455, 16.125], [5.307, 3.706, 25.247], [7.894, 1.957, 24.139], [2.924, 5.44, 22.018], [10.473, 4.305, 19.845], [1.529, 3.708, 23.856], [7.755, 3.66, 20.166], [5.717, 7.357, 19.843], [9.306, 7.207, 23.65], [6.779, 0.206, 23.852], [0.198, 5.487, 22.027], [8.25, 1.96, 22.037], [6.828, 1.858, 20.509], [0.054, 3.708, 25.245], [6.898, 9.047, 20.317], [2.643, 5.46, 24.139], [1.198, 5.46, 25.663], [9.31, 0.212, 23.654], [8.132, 8.917, 21.957], [4.057, 7.205, 23.655], [6.451, 1.954, 25.665], [4.275, 0.164, 21.56], [2.916, 0.313, 19.971], [0.225, 2.1, 21.387], [9.598, 0.244, 21.526], [5.678, 0.184, 20.039], [5.037, 5.291, 18.846], [2.547, 3.578, 20.242], [5.157, 2.954, 19.737], [0.054, 7.207, 25.237], [5.482, 1.935, 21.982], [1.526, 7.208, 23.845], [4.009, 8.956, 25.612], [7.893, 8.956, 24.131], [6.867, 5.51, 20.136], [5.453, 8.9, 21.788], [6.777, 7.207, 23.844], [1.2, 8.954, 25.662], [9.557, 7.213, 21.561], [9.258, 8.958, 25.607], [4.007, 5.46, 25.617], [2.935, 1.855, 22.002], [4.671, 3.117, 17.82], [8.478, 6.98, 17.723], [1.668, 1.727, 20.097], [9.286, 0.963, 17.742], [10.103, 6.624, 17.663], [6.078, 3.395, 16.919], [2.97, 0.196, 13.234], [5.391, 5.322, 21.534], [4.641, 6.907, 18.024], [1.387, 9.942, 11.942], [7.658, 5.495, 18.153], [0.489, 0.144, 20.017], [10.123, 3.319, 14.43], [5.625, 6.686, 16.69], [9.438, 9.179, 15.711], [4.393, 2.577, 12.245], [9.416, 1.97, 13.739], [8.695, 1.045, 15.069], [4.25, 1.35, 17.485], [0.269, 1.031, 13.054], [0.46, 7.146, 20.089], [1.336, 8.753, 18.101], [8.042, 8.895, 18.003], [9.117, 1.538, 11.117], [4.504, 0.994, 13.185], [4.828, 1.345, 14.809], [8.429, 10.396, 16.788], [4.85, 10.14, 10.11], [5.26, 9.034, 14.838], [0.153, 8.961, 21.726], [8.151, 0.257, 20.139], [7.924, 6.064, 11.787]]}, "structure_after_r2SCAN": {"cell_angstrom": [10.5, 10.5, 31.0], "elements": "O O Si O O O O Si Si O O Si O O O Si O O Si Si Si O O Si O O O Si O O Si Si O O O O O Si Si O O O Si Si O O Si O O Si O O O O O O O O O Si O Si Si O O O O Si Si O O Si Hf O O O Hf Hf O O O Hf O Hf O Hf Hf O O Hf Hf O O O O Hf O O O O Hf Hf O Hf Hf O O O O O O O O O Hf Hf Hf Hf O O O O O Hf O O Hf O O O O Hf O O O Hf Hf O O O Hf O O O Mo Mo Mo O O O O O Mo Mo O O O O O O Mo O O O O O O O Mo O Mo O O O O O", "tags": "10001011101011000110110111110011001110110101000100010101111001010000100011221212111121222222212221121212211211221112122212211111111212221122122111111111111111111111111111111111", "positions_angstrom": [[8.359, 3.791, 10.428], [0.514, 7.755, 8.129], [7.578, 5.099, 6.168], [5.448, 2.96, 7.522], [1.06, 8.85, 13.375], [6.96, 9.418, 5.951], [5.833, 7.42, 12.411], [9.122, 5.191, 10.858], [3.353, 0.155, 9.611], [1.35, 4.02, 5.583], [9.967, 6.88, 13.666], [0.034, 3.964, 6.568], [2.399, 0.645, 10.838], [1.503, 7.111, 15.287], [3.249, 5.728, 5.814], [6.077, 6.374, 8.421], [7.47, 6.648, 5.594], [9.613, 6.146, 9.637], [7.931, 2.458, 11.242], [3.808, 7.034, 6.578], [6.398, 0.223, 9.875], [7.742, 9.867, 10.307], [5.039, 7.69, 5.749], [6.276, 8.624, 13.411], [10.536, 4.777, 11.593], [10.416, 9.66, 10.744], [5.968, 10.097, 12.621], [4.279, 3.858, 11.447], [6.71, 7.757, 7.855], [0.316, 5.029, 7.759], [9.212, 0.091, 10.203], [1.034, 7.261, 13.786], [4.504, 6.445, 7.952], [2.979, 3.756, 7.655], [6.967, -0.086, 16.716], [2.306, 8.593, 11.151], [5.419, 4.858, 12.018], [4.164, 3.02, 8.479], [6.353, 6.13, 11.585], [8.234, 6.656, 15.636], [4.05, 3.232, 5.331], [1.694, 5.988, 9.91], [5.555, 2.891, 5.916], [8.888, 7.668, 14.563], [9.461, 0.794, 8.762], [3.743, 1.508, 8.887], [9.966, 0.881, 7.232], [7.872, 8.445, 13.582], [0.534, 10.145, 6.92], [2.902, 4.169, 6.064], [2.411, 9.718, 8.659], [6.119, 6.337, 10.003], [6.595, 4.036, 5.403], [6.63, 1.702, 10.584], [0.008, 2.388, 6.956], [5.174, 8.242, 17.845], [1.616, 1.371, 18.231], [2.733, 4.276, 11.647], [1.811, 6.424, 12.646], [0.559, 6.25, 8.77], [9.084, 4.483, 6.002], [2.266, 7.783, 16.567], [1.488, 8.949, 7.573], [4.53, 3.771, 9.851], [8.576, 0.774, 6.422], [6.12, 1.372, 5.74], [6.996, 5.216, 7.703], [7.029, 0.372, 6.677], [1.558, 5.372, 11.445], [2.605, 8.134, 6.688], [6.599, 0.377, 8.301], [6.583, 7.89, 6.23], [1.771, 8.169, 19.909], [3.112, 8.247, 21.615], [6.644, 4.748, 25.357], [1.725, -0.5, 23.551], [4.376, 2.919, 21.236], [2.836, 8.247, 23.833], [8.317, 4.854, 21.568], [9.502, 2.998, 23.353], [7.941, 2.62, 12.854], [1.686, 4.726, 20.144], [3.253, 6.496, 16.939], [9.662, 3.112, 21.134], [4.202, 1.25, 25.321], [4.895, 9.7, 16.525], [0.25, -0.503, 24.938], [4.255, -0.499, 23.357], [9.45, 1.25, 25.312], [2.839, 1.25, 23.842], [8.086, 4.747, 23.829], [9.449, 4.752, 25.308], [6.646, 8.243, 25.358], [3.438, 3.511, 16.91], [1.393, 1.248, 25.365], [5.501, -0.506, 24.942], [4.252, 2.997, 23.358], [3.242, 6.468, 19.657], [8.445, 6.531, 19.554], [6.971, 2.995, 23.55], [4.503, 6.471, 21.219], [5.499, 6.495, 24.936], [3.11, 9.049, 16.052], [5.5, 2.996, 24.943], [8.088, 1.247, 23.835], [3.13, 4.749, 21.696], [10.72, 3.562, 19.537], [1.722, 2.998, 23.552], [8.021, 2.962, 19.833], [5.954, 6.642, 19.55], [9.5, 6.496, 23.346], [6.972, -0.504, 23.548], [0.4, 4.768, 21.711], [8.447, 1.269, 21.732], [7.026, 1.196, 20.221], [0.247, 2.998, 24.941], [7.084, 8.383, 19.998], [2.836, 4.749, 23.835], [1.392, 4.75, 25.359], [9.504, -0.499, 23.35], [8.321, 8.21, 21.63], [4.25, 6.495, 23.351], [6.645, 1.244, 25.362], [4.477, -0.526, 21.268], [3.119, -0.407, 19.686], [0.438, 1.403, 21.109], [9.784, -0.455, 21.238], [5.875, -0.463, 19.752], [5.207, 4.66, 18.52], [2.8, 2.872, 19.919], [5.455, 2.423, 19.47], [0.247, 6.497, 24.933], [5.67, 1.253, 21.683], [1.719, 6.498, 23.541], [4.202, 8.246, 25.308], [8.086, 8.246, 23.827], [7.081, 4.776, 19.829], [5.647, 8.216, 21.46], [6.97, 6.497, 23.54], [1.394, 8.244, 25.358], [9.753, 6.509, 21.262], [9.451, 8.248, 25.303], [4.2, 4.75, 25.313], [3.124, 1.157, 21.677], [4.806, 2.736, 17.567], [8.681, 6.349, 17.459], [1.896, 1.038, 19.833], [9.594, 0.448, 17.559], [10.293, 5.963, 17.341], [6.105, 2.959, 16.505], [3.144, -0.074, 13.123], [5.606, 4.643, 21.224], [4.865, 6.34, 17.76], [1.441, 9.843, 11.877], [7.844, 4.855, 17.802], [0.698, -0.546, 19.782], [10.23, 2.98, 14.5], [5.829, 6.102, 16.412], [9.613, 8.811, 15.481], [4.478, 2.406, 12.219], [9.508, 1.72, 13.678], [8.807, 0.675, 14.891], [4.438, 0.923, 17.408], [0.417, 0.829, 12.951], [0.675, 6.445, 19.805], [1.488, 8.166, 17.893], [8.303, 8.318, 17.783], [9.165, 1.388, 11.175], [4.637, 0.793, 13.13], [4.927, 1.075, 14.762], [8.642, 9.88, 16.702], [4.864, 10.137, 10.11], [5.541, 8.789, 14.794], [0.341, 8.248, 21.468], [8.347, -0.417, 19.839], [7.961, 5.904, 11.77]]}, "run_times": ["melt and quench of 2 cells with the learned potential PET-MAD, 64 runs (176 atoms): 2,245 to 7,920 s each on 4 vCPUs (AMD EPYC, Intel Xeon).", "r²SCAN relaxation, 128 runs (176 atoms): 134 to 1,519 s each on 16 vCPUs (AMD EPYC, Intel Xeon).", "HSE06 single point, 4 runs (176 atoms): 613 to 1,022 s each on 16 vCPUs (AMD EPYC, Intel Xeon)."]}